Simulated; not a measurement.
{"formula": "FeGe", "space_group": "P2_13", "property": "orbital make-up of the electronic states", "method": {"name": "r²SCAN, with Löwdin's projections of the states", "program": "our DFT code", "known_error": "In our tests on 61 crystals, our DFT code and VASP agreed within 0.05 eV on a centre and 1 point on a share nine times in ten, but another choice of orbitals often changes a share by 10 to 60% of itself, and typically moves a centre by 0.1 eV, or by 0.3 for an early metal's d and 0.7 for a metal's p."}, "notes": ["Our DFT code projects the states on free atoms' orbitals, made orthogonal by Löwdin's method, and our own script averages over energy, so counts and shares are approximate.", "A shell's centre is the mean energy of the middle 80% of its filled states, over all its element's atoms, and its marks are the means around their 10% and 90% points. Its count includes its share of the bonds, so a formally empty shell has one too.", "Energies are from the Fermi level, and states are counted down to −12 eV, or −17 for Ge 4s and Ge 4p. A shell may have gaps between its marks, so its centre is a mean and needn't be a level. Weight in a distant band can pull a mark far out, and the centre too.", "Densities of states are of both spins, and are converged to about 5%, except beside narrow peaks and in dips. Those at the Fermi level are averaged over about 0.1 eV, so beside a steep edge they take in its tail.", "The rest of the states lies in shells that aren't named, such as most elements' outer s, or in no orbital, as between the atoms. Most metals' empty p shells aren't projected on, so their neighbours' counts and shares take in part of that weight.", "The remaining notes are on the crystal's structure and ground state.", "A real form can lie above another if it is made at high pressure or temperature. DFT can also misrank two forms, as r²SCAN puts rutile above anatase, and hcp Co above bcc.", "r²SCAN puts the magnetic metals Cr, Fe and Co too low in energy beside many of their compounds, so one that has been made can seem unstable, most of all where that element is among its competing phases.", "r²SCAN can give a metal moments that are too large, or that the real one lacks, and can choose the wrong order."], "caution": "The crystal's structure or ground state is in some doubt; see the notes after the results.", "values": {"filled_shells": {"Fe 3d": {"electrons_per_atom": 6.9, "centre_eV": -2.62, "lower_mark_eV": -4.7, "upper_mark_eV": -0.7}, "Ge 4s": {"electrons_per_atom": 1.5, "centre_eV": -9.31, "lower_mark_eV": -12.4, "upper_mark_eV": -3.4}, "Ge 4p": {"electrons_per_atom": 2.9, "centre_eV": -4.55, "lower_mark_eV": -9.4, "upper_mark_eV": -1.4}}, "states_at_the_fermi_level_per_eV_per_atom": 0.3, "mean_states_per_eV_per_atom_in_ranges_from_the_fermi_level": {"−1.5 to 0 eV": 0.69, "−0.3 to 0 eV": 0.43, "0 to 0.3 eV": 0.49, "0 to 1.5 eV": 0.66}, "shares_at_the_fermi_level_percent": {"Fe 3d": 79, "Ge 4p": 14, "Ge 4s": 3, "the rest": 5}, "states_at_the_fermi_level_per_eV_per_atom_of_its_element": {"Fe 3d": 0.48, "Ge 4s": 0.016, "Ge 4p": 0.084}}, "structure": {"cell": {"a": 4.723}, "sites": [["Fe", "4a", 0.1146, 0.1146, 0.1146], ["Ge", "4a", 0.4074, 0.4074, 0.4074]], "relaxed_in": "r²SCAN", "starting_structure": "a measured one from the Crystallography Open Database"}, "ground_state": {"method": "r²SCAN", "program": "our DFT code", "energy_above_hull_meV_per_atom": 164, "magnetic_order": "antiferromagnetic"}, "notes_on_the_results": {"notes": ["Within 1.5 eV of the Fermi level the density of states, per eV and atom and averaged over about 0.1 eV, is highest (1.33) at −1.25 eV. It stays above half of that from −1.38 to −0.98 eV. Within 1.5 eV of the Fermi level it is lowest (0.29) at −0.05 eV.", "The remaining notes are on the crystal's structure and ground state.", "Another structure of this formula, one from the Materials Project in space group P6/mmm, lies 105 meV per atom below the crystal.", "In its magnetic order, a distortion strains the crystal by up to 1.7% and shifts atoms by up to 0.09 Å, which is averaged out in the structure that is given."]}, "run_times": {"this_property": ["Our DFT code, r²SCAN single point with density of states (8 atoms, 8×8×8 k-mesh, 14×14×14 k-mesh for the density of states, spin-polarised): 95 s on 16 vCPUs (AMD EPYC)."]}}